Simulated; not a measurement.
{"formula": "CsHoZnTe3", "space_group": "Cmcm", "property": "relaxed structure and ground state", "method": {"name": "optB86b-vdW", "program": "VASP 6.6.1", "in_general": "The crystal is relaxed with density functional theory in VASP, a plane-wave PAW code, using optB86b-vdW, a nonlocal van der Waals functional, with spin. DFT starts from a learned potential's guess (PET-MAD or PET-OMat) where that lies near the starting structure, and from the starting structure too where the guess goes far. A few collinear magnetic orders are tried wherever a moment survives, and the relaxation keeps the starting symmetry unless such an order lowers it. All this is at 0 K, for perfectly ordered crystals, without zero-point energy, spin–orbit coupling or a Hubbard U. VASP gives the energies, forces and stresses, and our own optimiser moves the atoms and the cell, with the stress corrected for the finite cutoff.", "caveats": ["Holding 4f in the core can leave false steps in formation energy against La and Lu, which keep it in the valence. We haven't measured them in optB86b-vdW. A frozen 4f shell overstates the lanthanides' contraction. In our r²SCAN tests against measured cells, insulators' volumes were typically 2% too large with Pr or Nd and 1 to 2% too small with Dy to Tm, against 0.5% too large with Y, La or Lu.", "Spin–orbit coupling, which is left out, may narrow this gap. In our tests on 257 tellurides, pooled over methods from PBE and r²SCAN to hybrids and G₀W₀, it took 0.2 eV off the gap in the median, and up to 0.6.", "Our PAW files hold the 4f electrons of Ho in the core, as those of a trivalent ion, so its 4f moments and levels are left out unless a method treats that shell by name."]}, "notes": ["Ho is calculated as trivalent, with its 4f electrons held in the core, so their moment and levels are left out.", "Holding 4f in the core can leave false steps in formation energy against La and Lu, which keep it in the valence. We haven't measured them in optB86b-vdW. A frozen 4f shell overstates the lanthanides' contraction. In our r²SCAN tests against measured cells, insulators' volumes were typically 2% too large with Pr or Nd and 1 to 2% too small with Dy to Tm, against 0.5% too large with Y, La or Lu."], "values": {"volume_Å3_per_atom": 35.07, "density_g_per_cm3": 5.89, "formation_energy_eV_per_atom": -1.114, "band_gap_eV": 1.31, "least_direct_gap_eV": 1.31, "magnetic_order_without_4f_moments": "none"}, "structure": {"cell": {"a": 4.364, "b": 16.694, "c": 11.552}, "sites": [["Cs", "4c", 0, 0.2541, 0.25], ["Ho", "4a", 0, 0, 0], ["Zn", "4c", 0, 0.5402, 0.25], ["Te", "4c", 0, 0.9401, 0.25], ["Te", "8f", 0, 0.3762, 0.5546]], "relaxed_in": "optB86b-vdW", "starting_structure": "a measured one from the Crystallography Open Database", "before_relaxation": {"space_group": "Cmcm", "cell": {"a": 4.376, "b": 16.721, "c": 11.582}, "sites": [["Cs", "4c", 0, 0.2555, 0.25], ["Ho", "4a", 0, 0, 0], ["Zn", "4c", 0, 0.5397, 0.25], ["Te", "4c", 0, 0.9411, 0.25], ["Te", "8f", 0, 0.3776, 0.556]]}}, "measured": ["Measured at 153 K: a = 4.376 Å, b = 16.721 Å and c = 11.582 Å (Yao et al., Inorganic Chemistry, 2004; COD 4312035). The relaxed volume is 0.7% smaller. In the measured cell, the relaxed fractional coordinates put every atom within 0.03 Å of its measured place."], "notes_on_the_results": {"notes": ["Relaxed CsHoZnTe₃: space group Cmcm, 12 atoms in the primitive cell, 35.07 Å³ per atom, 5.89 g/cm³", "Neighbours: Cs has 8 Te (2 at 3.79, 4 at 3.82 and 2 at 4.07 Å). Ho has 6 Te (2 at 3.06 and 4 at 3.07 Å) [HoTe₆ octahedron]. Zn has 4 Te (2 at 2.65 and 2 at 2.75 Å) [ZnTe₄ tetrahedron, angles 105 to 117°]. Te1 has 2 Zn at 2.75 Å (105° apart), 2 Ho at 3.06 Å and 2 Cs at 3.79 Å. Te2 has 1 Zn at 2.65 Å, 2 Ho at 3.07 Å and 3 Cs (2 at 3.82 and 1 at 4.07 Å). The shortest Ho–Zn distance is 3.68 Å.", "Formation energy: −1.114 eV per atom, from bcc Cs (space group Im-3m), hcp Ho (space group P6_3/mmc), hcp Zn (space group P6_3/mmc) and trigonal Te (space group P3_121).", "Magnetism: no moments survive from a start with parallel spins. Ho's 4f moment is left out, since its 4f electrons are held in the core.", "Band gap (optB86b-vdW): 1.31 eV, direct, at Γ. Spin–orbit coupling, which is left out, may narrow this gap. In our tests on 257 tellurides, pooled over methods from PBE and r²SCAN to hybrids and G₀W₀, it took 0.2 eV off the gap in the median, and up to 0.6."]}, "run_times": {"this_calculation": ["VASP, optB86b-vdW single point (12 atoms, 12 k-points, spin-polarised, light settings): 52 s on 16 vCPUs (Intel Xeon).", "The learned potential PET-OMat, finite-difference Hessian to precondition DFT's relaxation, 2 runs (12 atoms): 9 to 12 s each on 4 vCPUs (AMD EPYC).", "VASP, optB86b-vdW relaxation, 2 runs (12 atoms): 3.1 min (81 k-points, 3 steps) and 3.5 min (12 k-points, 4 steps) on 16 vCPUs (AMD EPYC).", "VASP, optB86b-vdW single point with band energies (12 atoms, 24 k-points, bands at 57 k-points): 2.9 min on 16 vCPUs (AMD EPYC).", "Together these used 2.8 vCPU-hours."]}}